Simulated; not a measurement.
{"material": "Ru on c-BN(110)", "family": "contacts to nitride semiconductors", "design": {"semiconductor": "c-BN", "face": "(110)", "contact": "Ru"}, "name": "Ru on c-BN(110)", "semiconductor": "c-BN", "semiconductor_face": "(110)", "contact": "Ru", "contact_structure": "hcp", "contact_space_group": "P6_3/mmc", "spin": "none, so any magnetic order is left out", "terminating_element": null, "segregated_element": null, "method": "Periodic cells of alternating semiconductor and contact, each with two interfaces and its own orientation of the contact, which takes the strain. The learned potential PET-MAD chose each cell's endings and arrangement. Our DFT code then relaxed all but the semiconductor's middle in r²SCAN (PAW, 480 eV). A barrier joins r²SCAN's Fermi level to the bulk's HSE06 band edges through the electrostatic potential in that middle, with spin–orbit coupling in the valence edge. It and the interface energy are means of the cell's two interfaces. The interface energy is against the bulk semiconductor and the strained contact, whose strain energy is the learned potential's, at the chemical potentials given, and against the pure element for any added atoms. A relaxation has settled once its forces are under 0.12 eV/Å and the next step promises under 0.03 eV, or once they are under 0.35 eV/Å and two steps have gained under 0.03 eV.", "check_against_measurements": {"summary": "This method failed its comparison with measurements on such contacts. Against published electron barriers of 13 contacts on GaN and AlN, it was 1.16 eV off (root mean square), though studies of n-type and p-type layers differ by more than that among themselves. Within one study, the difference between two contacts was 1.00 eV off, which is worse than the 0.42 eV of predicting none. AlGaN₂, BN, most compounds and interface energies are unchecked. That comparison came before the search was made to favour stoichiometric faces, and a rerun of most of its cases was still worse than predicting none. The calculated gaps of GaN and AlN are 3.15 and 5.61 eV, against a measured 3.43 (Liu et al., MRS Proceedings) and 6.02 (Physical Review B 82, 075208, 2010). So these values are this method's, and aren't known to be a real contact's.", "properties": {}}, "notes": ["with one cell, the barrier is that of the arrangement found, and another search could give a different one", "every interface is clean and at 0 K; the search lets the outer 3 to 4 Å of each crystal mix, which for a reactive metal can take up most or all of the contact, as that may be only 11 Å thick", "the search is short and can miss the lowest arrangement, and the barriers have no image lowering or band bending", "the k-mesh is shifted to leave out the zone's centre, so states at a band's very edge aren't sampled; a negative barrier means that the Fermi level lies in the band, and its size is rough", "VASP supplied the band edges' small steps from the k-mesh to the true extrema, and the spin–orbit shift"], "electron_barrier_eV": 3.34, "hole_barrier_eV": 2.44, "hse06_band_gap_eV": 5.78, "interface_energy_J_per_m2": 4.38, "values_are": "means over the cells", "cells_without_a_result": 0, "barrier_standard_error_eV": 0.27, "barrier_standard_error_is": "from the 0.27 eV by which such a contact's cells usually scatter", "chemical_potentials_against_the_elements_eV": {"B": -1.32, "N": -1.32, "Ru": 0.0}, "cells": [{"contact_face": "(10-11)", "contact_strains_percent": [4.9, 0.4], "area_angstrom2": 55.4, "formula": "B96N96Ru56", "electron_barrier_eV": 3.34, "hole_barrier_eV": 2.44, "interface_energy_J_per_m2": 4.38, "rough_electron_barriers_at_the_semiconductors_upper_and_lower_faces_from_the_field_in_its_middle_eV": [3.39, 3.29], "k_mesh": [6, 4, 1], "largest_force_eV_per_angstrom": 0.316, "relaxation_settled": true, "thickest_mixed_layer_angstrom": 0.0, "contact_atoms": 56, "contact_atoms_over_3.6_angstrom_from_the_semiconductors": 40, "structure_from_the_learned_potential": {"lattice_angstrom": [[-5.11, 0.0, 0.0], [-2.555, -10.84, 0.0], [1.289, -0.031, 35.032]], "species": ["Ru", "Ru", "Ru", "Ru", "Ru", "Ru", "Ru", "Ru", "Ru", "Ru", "Ru", "Ru", "Ru", "Ru", "Ru", "Ru", "N", "B", "N", "N", "B", "N", "B", "B", "N", "B", "N", "B", "N", "B", "B", "N", "N", "B", "N", "B", "N", "B", "B", "N", "B", "N", "N", "B", "N", "N", "N", "B", "B", "B", "N", "B", "B", "B", "B", "B", "N", "N", "B", "N", "B", "N", "N", "N", "N", "B", "B", "B", "N", "B", "N", "B", "N", "B", "N", "N", "N", "N", "N", "N", "N", "N", "B", "B", "B", "B", "B", "B", "N", "N", "N", "N", "N", "N", "B", "B", "B", "B", "B", "B", "N", "N", "N", "N", "N", "N", "B", "B", "B", "B", "B", "B", "N", "N", "N", "N", "N", "N", "B", "B", "B", "B", "B", "B", "N", "N", "N", "N", "N", "N", "B", "B", "B", "B", "B", "B", "N", "N", "N", "N", "N", "N", "B", "B", "B", "B", "B", "B", "B", "N", "N", "N", "B", "N", "B", "B", "N", "N", "B", "B", "N", "N", "N", "B", "N", "B", "N", "N", "B", "B", "B", "B", "B", "B", "N", "N", "B", "N", "B", "B", "B", "N", "N", "N", "N", "B", "N", "B", "N", "B", "N", "B", "N", "B", "B", "N", "N", "B", "B", "B", "B", "N", "B", "N", "N", "N", "N", "B", "Ru", "Ru", "Ru", "Ru", "Ru", "Ru", "Ru", "Ru", "Ru", "Ru", "Ru", "Ru", "Ru", "Ru", "Ru", "Ru", "Ru", "Ru", "Ru", "Ru", "Ru", "Ru", "Ru", "Ru", "Ru", "Ru", "Ru", "Ru", "Ru", "Ru", "Ru", "Ru", "Ru", "Ru", "Ru", "Ru", "Ru", "Ru", "Ru", "Ru"], "cartesian_positions_angstrom": [[-5.162, -8.032, -13.677], [-4.452, -10.721, -13.648], [-5.832, -5.288, -13.657], [-1.316, -2.593, -13.58], [-3.292, -4.536, -13.342], [-2.592, -7.291, -13.316], [-7.007, -9.985, -13.284], [-3.853, -1.908, -13.258], [-3.749, -9.126, -11.733], [-4.4, -6.31, -11.712], [-0.497, -0.94, -11.65], [-5.076, -3.72, -11.58], [-1.906, -5.638, -11.44], [-3.016, -0.225, -11.415], [-6.283, -8.24, -11.29], [-2.534, -2.931, -11.202], [-2.538, -4.512, -9.61], [-3.828, -5.349, -9.588], [-5.145, -1.002, -9.548], [-5.083, -4.505, -9.555], [-3.843, -8.979, -9.53], [-2.523, -8.214, -9.526], [-1.338, -1.77, -9.508], [-3.823, -1.767, -9.498], [-5.145, -8.191, -9.5], [-6.344, -5.313, -9.472], [-2.589, -0.912, -9.464], [-6.388, -9.0, -9.329], [-3.819, -6.329, -8.355], [-2.542, -7.212, -8.335], [-0.019, -0.034, -8.32], [-6.38, -6.32, -8.313], [-3.833, -9.966, -8.323], [-5.107, -7.208, -8.323], [-3.824, -2.735, -8.291], [-5.099, -3.604, -8.301], [-1.287, -2.738, -8.292], [-2.548, -3.615, -8.295], [-5.108, -10.846, -8.255], [-6.398, -10.01, -8.257], [-3.834, -5.419, -7.027], [-2.556, -4.525, -7.034], [-5.108, -8.134, -7.03], [-3.822, -9.032, -7.025], [-2.55, -8.127, -7.034], [-5.112, -4.52, -7.027], [-5.119, -0.922, -7.022], [-6.384, -5.416, -7.015], [-3.828, -1.805, -7.003], [-1.279, -1.818, -7.002], [-2.548, -0.914, -6.993], [-6.394, -9.036, -6.992], [-7.668, -10.848, -5.744], [-5.109, -7.229, -5.748], [-2.555, -3.622, -5.738], [-2.553, -7.227, -5.754], [-3.831, -6.329, -5.752], [-3.832, -9.937, -5.749], [-5.106, -3.624, -5.746], [-6.387, -6.323, -5.755], [-5.103, -10.848, -5.733], [-3.837, -2.718, -5.742], [-1.273, -2.722, -5.738], [-6.386, -9.942, -5.733], [-2.557, -4.529, -4.466], [-3.827, -9.032, -4.47], [-3.833, -5.427, -4.468], [-1.276, -5.428, -4.468], [-5.11, -0.911, -4.47], [-3.834, -1.813, -4.466], [-5.108, -8.136, -4.473], [-6.387, -9.034, -4.461], [-2.552, -8.13, -4.476], [-1.275, -1.812, -4.462], [-2.556, -0.913, -4.464], [-5.11, -4.524, -4.477], [-1.278, -2.71, -3.194], [-3.832, -9.936, -3.194], [-3.832, -2.71, -3.194], [-6.387, -9.936, -3.194], [-6.387, -6.323, -3.194], [-3.832, -6.323, -3.194], [0.0, 0.0, -3.194], [-2.555, -7.227, -3.194], [-2.555, 0.0, -3.194], [-5.11, -7.227, -3.194], [-5.11, -3.613, -3.194], [-2.555, -3.613, -3.194], [-5.11, -0.903, -1.916], [-2.555, -8.13, -1.916], [-2.555, -0.903, -1.916], [-5.11, -8.13, -1.916], [-5.11, -4.517, -1.916], [-2.555, -4.517, -1.916], [-6.387, -9.033, -1.916], [-1.278, -5.42, -1.916], [-3.832, -9.033, -1.916], [-3.832, -5.42, -1.916], [-3.832, -1.807, -1.916], [-1.278, -1.807, -1.916], [-6.387, -9.936, -0.639], [-6.387, -6.323, -0.639], [-3.832, -9.936, -0.639], [-3.832, -6.323, -0.639], [-3.832, -2.71, -0.639], [-1.278, -2.71, -0.639], [-5.11, -7.227, -0.639], [-5.11, -3.613, -0.639], [-2.555, -7.227, -0.639], [-2.555, -3.613, -0.639], [-2.555, 0.0, -0.639], [0.0, 0.0, -0.639], [-5.11, -8.13, 0.639], [-5.11, -4.517, 0.639], [-2.555, -8.13, 0.639], [-2.555, -4.517, 0.639], [-2.555, -0.903, 0.639], [-5.11, -0.903, 0.639], [-3.832, -5.42, 0.639], [-3.832, -1.807, 0.639], [-1.278, -5.42, 0.639], [-1.278, -1.807, 0.639], [-3.832, -9.033, 0.639], [-6.387, -9.033, 0.639], [-3.832, -6.323, 1.916], [-3.832, -2.71, 1.916], [-6.387, -6.323, 1.916], [-1.278, -2.71, 1.916], [-3.832, -9.936, 1.916], [-6.387, -9.936, 1.916], [-2.555, -3.613, 1.916], [-2.555, 0.0, 1.916], [-5.11, -3.613, 1.916], [0.0, 0.0, 1.916], [-2.555, -7.227, 1.916], [-5.11, -7.227, 1.916], [-2.555, -4.517, 3.194], [-2.555, -0.903, 3.194], [-5.11, -4.517, 3.194], [-5.11, -0.903, 3.194], [-2.555, -8.13, 3.194], [-5.11, -8.13, 3.194], [-1.278, -1.807, 3.194], [-3.832, -9.033, 3.194], [-3.832, -1.807, 3.194], [-6.387, -9.033, 3.194], [-1.278, -5.42, 3.194], [-3.832, -5.42, 3.194], [-5.109, -7.225, 4.458], [-1.284, -2.706, 4.47], [-3.833, -2.708, 4.475], [-3.832, -6.329, 4.468], [-5.112, -3.606, 4.466], [-6.389, -6.331, 4.469], [-2.556, -7.229, 4.47], [-2.557, -3.612, 4.466], [-6.392, -9.94, 4.475], [-3.83, -9.939, 4.475], [-5.111, -10.835, 4.468], [-2.554, -10.84, 4.467], [-5.109, -4.518, 5.732], [-5.107, -8.133, 5.734], [-2.556, -4.515, 5.741], [-1.278, -5.419, 5.735], [-2.557, -0.894, 5.749], [-3.831, -5.422, 5.735], [-2.554, -8.13, 5.756], [-5.11, -0.903, 5.745], [-1.279, -1.806, 5.747], [-3.828, -9.036, 5.749], [-6.388, -9.033, 5.748], [-3.83, -1.805, 5.752], [-5.113, -7.22, 6.99], [-5.11, -3.608, 6.995], [-1.282, -2.716, 7.008], [-6.388, -6.325, 7.009], [-2.556, -3.612, 7.008], [-3.833, -6.326, 7.013], [-2.556, -10.838, 7.017], [-5.113, -10.834, 7.022], [-2.555, -7.219, 7.024], [-3.835, -2.712, 7.028], [-3.831, -9.932, 7.036], [-6.395, -9.931, 7.042], [-5.091, -4.533, 8.261], [-6.374, -5.405, 8.274], [-5.124, -8.142, 8.276], [-3.829, -5.408, 8.274], [-2.553, -4.543, 8.288], [-1.278, -1.81, 8.293], [-2.564, -0.934, 8.306], [-3.842, -8.99, 8.309], [-5.124, -0.927, 8.323], [-3.836, -1.818, 8.328], [-6.412, -9.004, 8.337], [-2.567, -8.097, 8.358], [-1.249, -2.787, 9.457], [-5.136, -10.785, 9.463], [-5.1, -7.169, 9.472], [-2.61, -10.753, 9.476], [-5.081, -3.584, 9.488], [-3.891, -9.941, 9.514], [-2.529, -3.582, 9.506], [-6.351, -6.314, 9.518], [-3.869, -6.288, 9.523], [-6.424, -10.007, 9.534], [-3.795, -2.759, 9.567], [-2.56, -7.084, 9.593], [-5.228, -5.508, 11.176], [-1.398, -0.097, 11.335], [-4.607, -8.252, 11.357], [-0.851, -2.732, 11.438], [-2.67, -4.673, 11.626], [-3.402, -2.06, 11.626], [-6.496, -10.142, 11.635], [-2.074, -7.536, 11.726], [-3.904, -6.568, 13.246], [-4.537, -3.887, 13.273], [-5.135, -1.141, 13.299], [-3.143, -9.308, 13.334], [-6.41, -5.823, 13.582], [-2.0, -3.148, 13.631], [-2.587, -0.435, 13.637], [-5.714, -8.589, 13.662], [-3.075, -4.92, 15.325], [-3.71, -2.189, 15.338], [-2.427, -7.6, 15.3], [-6.89, -10.32, 15.352], [-5.602, -4.172, 15.658], [-1.129, -1.452, 15.675], [-4.963, -6.866, 15.647], [-4.309, -9.596, 15.686], [-1.637, -5.944, 17.327], [-2.28, -3.235, 17.324], [-6.102, -8.652, 17.324], [-2.901, -0.54, 17.347], [-4.172, -5.225, 17.685], [-4.818, -2.513, 17.686], [-3.523, -7.931, 17.674], [-2.881, -10.658, 17.706], [-5.314, -7.004, 19.345], [-5.967, -4.285, 19.34], [-4.671, -9.707, 19.352], [-1.477, -1.602, 19.368], [-2.743, -6.261, 19.692], [-3.389, -3.548, 19.686], [-2.089, -8.979, 19.669], [-3.993, -0.868, 19.707]]}, "structure_relaxed_in_r2scan": {"lattice_angstrom": [[-5.11, 0.0, 0.0], [-2.555, -10.84, 0.0], [1.303, -0.13, 35.042]], "species": ["Ru", "Ru", "Ru", "Ru", "Ru", "Ru", "Ru", "Ru", "Ru", "Ru", "Ru", "Ru", "Ru", "Ru", "Ru", "Ru", "N", "B", "N", "N", "B", "N", "B", "B", "N", "B", "N", "B", "N", "B", "B", "N", "N", "B", "N", "B", "N", "B", "B", "N", "B", "N", "N", "B", "N", "N", "N", "B", "B", "B", "N", "B", "B", "B", "B", "B", "N", "N", "B", "N", "B", "N", "N", "N", "N", "B", "B", "B", "N", "B", "N", "B", "N", "B", "N", "N", "N", "N", "N", "N", "N", "N", "B", "B", "B", "B", "B", "B", "N", "N", "N", "N", "N", "N", "B", "B", "B", "B", "B", "B", "N", "N", "N", "N", "N", "N", "B", "B", "B", "B", "B", "B", "N", "N", "N", "N", "N", "N", "B", "B", "B", "B", "B", "B", "N", "N", "N", "N", "N", "N", "B", "B", "B", "B", "B", "B", "N", "N", "N", "N", "N", "N", "B", "B", "B", "B", "B", "B", "B", "N", "N", "N", "B", "N", "B", "B", "N", "N", "B", "B", "N", "N", "N", "B", "N", "B", "N", "N", "B", "B", "B", "B", "B", "B", "N", "N", "B", "N", "B", "B", "B", "N", "N", "N", "N", "B", "N", "B", "N", "B", "N", "B", "N", "B", "B", "N", "N", "B", "B", "B", "B", "N", "B", "N", "N", "N", "N", "B", "Ru", "Ru", "Ru", "Ru", "Ru", "Ru", "Ru", "Ru", "Ru", "Ru", "Ru", "Ru", "Ru", "Ru", "Ru", "Ru", "Ru", "Ru", "Ru", "Ru", "Ru", "Ru", "Ru", "Ru", "Ru", "Ru", "Ru", "Ru", "Ru", "Ru", "Ru", "Ru", "Ru", "Ru", "Ru", "Ru", "Ru", "Ru", "Ru", "Ru"], "cartesian_positions_angstrom": [[-5.123, -7.986, -13.699], [-4.408, -10.665, -13.657], [-5.798, -5.275, -13.654], [-1.286, -2.546, -13.588], [-3.261, -4.499, -13.342], [-2.557, -7.285, -13.332], [-6.991, -9.971, -13.283], [-3.823, -1.886, -13.247], [-3.712, -9.094, -11.728], [-4.348, -6.292, -11.718], [-0.438, -0.88, -11.631], [-5.029, -3.711, -11.582], [-1.863, -5.635, -11.438], [-2.974, -0.192, -11.431], [-6.236, -8.231, -11.346], [-2.483, -2.926, -11.279], [-2.53, -4.498, -9.611], [-3.823, -5.332, -9.596], [-5.15, -0.991, -9.544], [-5.081, -4.495, -9.553], [-3.838, -8.981, -9.518], [-2.522, -8.221, -9.528], [-1.335, -1.766, -9.495], [-3.849, -1.753, -9.474], [-5.127, -8.187, -9.492], [-6.334, -5.306, -9.47], [-2.604, -0.922, -9.478], [-6.378, -8.997, -9.368], [-3.812, -6.319, -8.354], [-2.542, -7.206, -8.354], [-0.024, -0.014, -8.323], [-6.374, -6.314, -8.317], [-3.84, -9.961, -8.306], [-5.098, -7.197, -8.337], [-3.829, -2.736, -8.296], [-5.102, -3.6, -8.306], [-1.285, -2.732, -8.289], [-2.543, -3.611, -8.301], [-5.117, -10.841, -8.273], [-6.398, -9.993, -8.27], [-3.823, -5.424, -7.04], [-2.549, -4.527, -7.03], [-5.113, -8.124, -7.029], [-3.833, -9.024, -7.025], [-2.551, -8.13, -7.038], [-5.1, -4.521, -7.025], [-5.112, -0.918, -7.024], [-6.376, -5.423, -7.017], [-3.831, -1.816, -7.009], [-1.277, -1.815, -7.004], [-2.554, -0.918, -7.0], [-6.392, -9.035, -7.0], [-7.674, -10.85, -5.746], [-5.101, -7.23, -5.75], [-2.553, -3.623, -5.748], [-2.554, -7.235, -5.758], [-3.824, -6.328, -5.756], [-3.832, -9.937, -5.749], [-5.106, -3.622, -5.746], [-6.385, -6.334, -5.748], [-5.106, -10.843, -5.744], [-3.83, -2.721, -5.74], [-1.276, -2.724, -5.738], [-6.392, -9.946, -5.734], [-2.55, -4.521, -4.47], [-3.831, -9.034, -4.473], [-3.83, -5.424, -4.474], [-1.275, -5.429, -4.472], [-5.113, -0.91, -4.464], [-3.835, -1.811, -4.468], [-5.107, -8.131, -4.468], [-6.386, -9.032, -4.466], [-2.554, -8.132, -4.47], [-1.281, -1.811, -4.468], [-2.558, -0.904, -4.468], [-5.11, -4.522, -4.47], [-1.278, -2.71, -3.194], [-3.832, -9.936, -3.194], [-3.832, -2.71, -3.194], [-6.387, -9.936, -3.194], [-6.387, -6.323, -3.194], [-3.832, -6.323, -3.194], [0.0, 0.0, -3.194], [-2.555, -7.227, -3.194], [-2.555, 0.0, -3.194], [-5.11, -7.227, -3.194], [-5.11, -3.613, -3.194], [-2.555, -3.613, -3.194], [-5.11, -0.903, -1.916], [-2.555, -8.13, -1.916], [-2.555, -0.903, -1.916], [-5.11, -8.13, -1.916], [-5.11, -4.517, -1.916], [-2.555, -4.517, -1.916], [-6.387, -9.033, -1.916], [-1.278, -5.42, -1.916], [-3.832, -9.033, -1.916], [-3.832, -5.42, -1.916], [-3.832, -1.807, -1.916], [-1.278, -1.807, -1.916], [-6.387, -9.936, -0.639], [-6.387, -6.323, -0.639], [-3.832, -9.936, -0.639], [-3.832, -6.323, -0.639], [-3.832, -2.71, -0.639], [-1.278, -2.71, -0.639], [-5.11, -7.227, -0.639], [-5.11, -3.613, -0.639], [-2.555, -7.227, -0.639], [-2.555, -3.613, -0.639], [-2.555, 0.0, -0.639], [0.0, 0.0, -0.639], [-5.11, -8.13, 0.639], [-5.11, -4.517, 0.639], [-2.555, -8.13, 0.639], [-2.555, -4.517, 0.639], [-2.555, -0.903, 0.639], [-5.11, -0.903, 0.639], [-3.832, -5.42, 0.639], [-3.832, -1.807, 0.639], [-1.278, -5.42, 0.639], [-1.278, -1.807, 0.639], [-3.832, -9.033, 0.639], [-6.387, -9.033, 0.639], [-3.832, -6.323, 1.916], [-3.832, -2.71, 1.916], [-6.387, -6.323, 1.916], [-1.278, -2.71, 1.916], [-3.832, -9.936, 1.916], [-6.387, -9.936, 1.916], [-2.555, -3.613, 1.916], [-2.555, 0.0, 1.916], [-5.11, -3.613, 1.916], [0.0, 0.0, 1.916], [-2.555, -7.227, 1.916], [-5.11, -7.227, 1.916], [-2.555, -4.517, 3.194], [-2.555, -0.903, 3.194], [-5.11, -4.517, 3.194], [-5.11, -0.903, 3.194], [-2.555, -8.13, 3.194], [-5.11, -8.13, 3.194], [-1.278, -1.807, 3.194], [-3.832, -9.033, 3.194], [-3.832, -1.807, 3.194], [-6.387, -9.033, 3.194], [-1.278, -5.42, 3.194], [-3.832, -5.42, 3.194], [-5.114, -7.23, 4.467], [-1.274, -2.713, 4.464], [-3.834, -2.709, 4.472], [-3.835, -6.329, 4.466], [-5.108, -3.617, 4.47], [-6.391, -6.327, 4.467], [-2.557, -7.229, 4.47], [-2.555, -3.613, 4.47], [-6.387, -9.938, 4.472], [-3.831, -9.942, 4.468], [-5.11, -10.841, 4.47], [-2.552, -10.842, 4.472], [-5.108, -4.522, 5.739], [-5.112, -8.138, 5.741], [-2.556, -4.52, 5.743], [-1.277, -5.422, 5.741], [-2.552, -0.904, 5.746], [-3.833, -5.427, 5.742], [-2.558, -8.137, 5.749], [-5.106, -0.905, 5.749], [-1.273, -1.809, 5.744], [-3.834, -9.038, 5.745], [-6.392, -9.035, 5.751], [-3.828, -1.806, 5.753], [-5.117, -7.224, 7.004], [-5.102, -3.607, 7.003], [-1.271, -2.708, 7.013], [-6.394, -6.332, 7.008], [-2.549, -3.609, 7.015], [-3.835, -6.332, 7.014], [-2.553, -10.842, 7.025], [-5.111, -10.837, 7.019], [-2.562, -7.225, 7.025], [-3.828, -2.706, 7.028], [-3.827, -9.934, 7.032], [-6.394, -9.936, 7.035], [-5.093, -4.534, 8.267], [-6.377, -5.409, 8.285], [-5.116, -8.141, 8.288], [-3.825, -5.406, 8.284], [-2.543, -4.537, 8.287], [-1.268, -1.799, 8.308], [-2.55, -0.923, 8.307], [-3.838, -8.996, 8.313], [-5.111, -0.919, 8.331], [-3.819, -1.805, 8.332], [-6.4, -9.002, 8.332], [-2.562, -8.113, 8.345], [-1.246, -2.79, 9.461], [-5.127, -10.774, 9.458], [-5.1, -7.178, 9.49], [-2.576, -10.742, 9.475], [-5.077, -3.58, 9.473], [-3.874, -9.945, 9.551], [-2.528, -3.588, 9.51], [-6.35, -6.32, 9.52], [-3.859, -6.296, 9.523], [-6.405, -9.996, 9.538], [-3.79, -2.763, 9.547], [-2.558, -7.102, 9.594], [-5.197, -5.558, 11.222], [-1.391, -0.182, 11.368], [-4.58, -8.3, 11.357], [-0.842, -2.792, 11.458], [-2.658, -4.764, 11.62], [-3.396, -2.154, 11.626], [-6.466, -10.209, 11.634], [-2.063, -7.62, 11.714], [-3.88, -6.636, 13.26], [-4.5, -3.974, 13.251], [-5.09, -1.174, 13.291], [-3.12, -9.383, 13.341], [-6.393, -5.91, 13.592], [-2.0, -3.247, 13.631], [-2.557, -0.524, 13.64], [-5.686, -8.657, 13.665], [-3.028, -4.993, 15.331], [-3.67, -2.261, 15.332], [-2.382, -7.685, 15.314], [-6.853, -10.385, 15.349], [-5.568, -4.245, 15.661], [-1.087, -1.534, 15.676], [-4.924, -6.947, 15.653], [-4.284, -9.683, 15.681], [-1.603, -6.014, 17.332], [-2.244, -3.304, 17.337], [-6.072, -8.727, 17.335], [-2.865, -0.615, 17.349], [-4.137, -5.293, 17.677], [-4.778, -2.587, 17.694], [-3.488, -8.014, 17.676], [-2.84, -10.74, 17.694], [-5.28, -7.068, 19.347], [-5.918, -4.353, 19.355], [-4.626, -9.789, 19.353], [-1.445, -1.671, 19.376], [-2.714, -6.33, 19.693], [-3.349, -3.643, 19.696], [-2.05, -9.057, 19.673], [-3.969, -0.941, 19.707]]}}], "notes_on_the_results": {"known_limit": "This design's search didn't favour stoichiometric faces."}, "run_times": ["structure search with the learned potential PET-MAD, 2 runs (248 to 252 atoms): 760 to 976 s each on 16 vCPUs (AMD EPYC).", "r²SCAN relaxation in our DFT code (248 atoms): 938 s on 16 vCPUs (AMD EPYC).", "r²SCAN single point in our DFT code (248 atoms): 2,049 s on 16 vCPUs (AMD EPYC)."]}